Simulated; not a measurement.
{"formula": "Cu2Au3Ga", "space_group": "Cmmm", "property": "relaxed structure and formation energy", "method": {"name": "r²SCAN", "program": "dft", "known_error": "On alloys and other crystals with few anions or none in our tests, it missed measured formation enthalpies by 0.05 eV per atom and volumes by 1.5% on average. Its competing phases and elements may have used any of our builds. Put on one zero, their energies agreed within 0.13 meV per atom in nine of ten, but about one magnetic run in fifty ended in another state."}, "notes": ["A learned potential took the relaxation's first steps, and DFT finished it. No distortion of lower symmetry was looked for, except any that an order of spins or orbitals brings, so the crystal may be unstable against one.", "The values with spin–orbit coupling rest on a further run, with no atom moved. All the others leave it out.", "The hull is built from a list of measured and predicted phases of these elements, in the same method. Most of those were relaxed by a learned potential and then loosely by DFT, which in a few left the potential's cell as it was.", "In our tests the cohesive energies of 22 transition metals missed by 0.4 eV per atom on average, and a compound carries its elements' errors in proportion.", "The states at the Fermi level are averaged over about 0.1 eV.", "A label such as Cu1 counts that element's sites, in the structure's order.", "The formation energy is relative to fcc Cu, fcc Au and α-Ga.", "Our list of phases has no other structure of this formula, so none was compared."], "values": {"formation_energy_eV_per_atom": -0.066, "energy_above_hull_meV_per_atom": 43, "cohesive_energy_eV_per_atom": 3.55, "band_gap_eV": 0.0, "states_at_fermi_level_per_eV_per_atom": 0.29, "unenhanced_sommerfeld_coefficient_mJ_per_K2_per_mol_of_atoms": 0.68, "density_g_per_cm3": 14.39, "volume_Å3_per_atom": 15.15, "magnetic_order": "none", "formation_energy_with_spin_orbit_eV_per_atom": -0.075, "band_gap_with_spin_orbit_eV": 0.0, "states_at_fermi_level_with_spin_orbit_per_eV_per_atom": 0.3, "dimensions_of_bonding": 3, "is_polar": false, "nearest_neighbours_Å": {"Cu–Au": 2.65, "Au–Ga": 2.66}, "neighbours": {"Cu1": "8 Au (4 at 2.65 and 4 at 2.70 Å) and 6 Cu (4 at 3.09 and 2 at 3.20 Å)", "Cu2": "8 Au (4 at 2.72 and 4 at 2.74 Å), 4 Ga at 2.99 Å and 2 Cu at 3.20 Å", "Cu3": "8 Au (4 at 2.68 and 4 at 2.69 Å) and 4 Cu (2 at 3.04 and 2 at 3.09 Å)", "Au1": "6 Cu (2 at 2.65, 2 at 2.68 and 2 at 2.74 Å), 2 Ga at 2.66 Å and 5 Au (1 at 3.04 and 4 at 3.08 Å)", "Au2": "5 Cu at 2.68 to 2.72 Å, 3 Ga (2 at 2.71 and 1 at 2.81 Å) and 4 Au (2 at 3.07 and 2 at 3.08 Å)", "Ga": "8 Au (2 at 2.66, 4 at 2.71 and 2 at 2.81 Å) and 2 Cu at 2.99 Å"}, "shortest_distances_of_other_pairs_Å": {"Ga–Ga": 3.26}, "lowest_mixture_of_other_formulas": [{"formula": "CuAu", "space_group": "P4/mmm", "share_of_atoms": 0.667, "formation_energy_eV_per_atom": -0.055, "structure_is_from": "the Materials Project"}, {"formula": "AuGa", "space_group": "Pnma", "share_of_atoms": 0.333, "formation_energy_eV_per_atom": -0.219, "structure_is_from": "the Materials Project"}], "energy_above_that_mixture_meV_per_atom": 43}, "structure": {"cell": {"a": 4.34, "b": 13.092, "c": 6.396}, "sites": [["Cu", "2a", 0, 0, 0], ["Cu", "2d", 0, 0, 0.5], ["Cu", "4i", 0, 0.3315, 0], ["Au", "4l", 0, 0.5, 0.2373], ["Au", "8n", 0, 0.167, 0.2482], ["Ga", "4j", 0, 0.3428, 0.5]], "relaxed_in": "r²SCAN", "before_relaxation": {"source": "a calculated one from the Alexandria database", "space_group": "Cmmm", "cell": {"a": 4.215, "b": 12.704, "c": 7.095}, "sites": [["Cu", "2a", 0, 0, 0], ["Cu", "2d", 0, 0, 0.5], ["Cu", "4i", 0, 0.325, 0], ["Au", "4l", 0, 0.5, 0.2248], ["Au", "8n", 0, 0.1666, 0.2548], ["Ga", "4j", 0, 0.3502, 0.5]]}}, "notes_on_the_results": {"notes": ["No lower state came from starting with parallel spins."]}, "run_times": {"relaxation_and_ground_state": ["The learned potential PET-MAD, first guess at the structure, which DFT may not use (12 atoms): 19 s on 4 vCPUs (AMD EPYC).", "r²SCAN single point, 5 runs (12 atoms): from 17 s (200 k-points, light settings) to 45 s (480 k-points) on 4 vCPUs (Intel Xeon), summing to 2.3 min.", "r²SCAN relaxation, 2 runs (12 atoms): 12 s (192 k-points, 5 steps) and 22 s (216 k-points, 14 steps) on 16 vCPUs (AMD EPYC).", "r²SCAN single point with band energies (12 atoms, 240 k-points, bands at 214 k-points): 18 s on 16 vCPUs (AMD EPYC).", "r²SCAN single point with density of states (12 atoms, 144 k-points, 1,152-point k-mesh for the density of states): 15 s on 16 vCPUs (AMD EPYC).", "r²SCAN+SOC single point with density of states (12 atoms, 144 k-points, 1,152-point k-mesh for the density of states): 60 s on 16 vCPUs (AMD EPYC).", "Together these used 44 vCPU-minutes."]}}